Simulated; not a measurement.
{"material": "F-43m NiMnSb(110) on C2/m Ni₃Sn₄(001)", "family": "joints between two conductors", "design": {"substrate": "Ni3Sn4", "film": "NiMnSb", "fit": 1}, "method": "One abrupt interface between two stoichiometric slabs in vacuum, at 0 K, with the film strained to the substrate. Indices are on the axes of each space group's standard setting. Each crystal was relaxed beforehand in r²SCAN+rVV10 in VASP. The learned potential PET-MAD ranked its faces and endings, and with D3 chose the arrangement, and but for magnetic metals and some other magnets set the film's thinning and inner displacements and each slab's far face, which DFT holds as they are. r²SCAN+rVV10 in our DFT code (PAW, 480 eV, dipole correction) relaxed up to 6 Å on each side of the interface, and the same atoms of each slab alone, for up to three pairs of endings. The values are those of the pair with the highest work of separation less the cost of its two cuts, which is the potential's less what the bare slabs gain in DFT.", "check_against_measurements": {"summary": "The works were compared with published values for 30 pairs. The 6 pairs of solid elements, whose values rest on estimated surface energies, were 0.27 J/m² off (root mean square), but the 24 of a metal on a carbide, nitride or boride, mostly measured as liquid drops and then raised by 28% (the median by which the solid metals' calculated surface energies exceed their liquids' measured surface tensions), were 1.3 J/m² too high on average, and their differences hardly beat predicting none (1.15 against 1.26 J/m²). The work functions of 41 faces, nearly all of elements, were 0.31 eV off, and 0.11 eV too low on average. Works between other compounds, and the distance, are unchecked. About a fifth of the library was added after this comparison: most of its magnets, ordered alloys and semimetals, every crystal of over 24 atoms, and those with Pr, Nd or a noble gas.", "properties": {"work of separation": {"bar": "missed, with an error in a change of 1.18 J/m², against a bar of 0.45 and 1.44 for predicting no change", "least_change_taken_as_resolved": "1.45 J/m²"}, "contact potential": {"bar": "missed, with an error in a change of 0.41 eV, against a bar of 0.30 and 0.82 for predicting no change", "least_change_taken_as_resolved": "0.45 eV"}}}, "warnings": ["r²SCAN often makes a magnetic metal's moments too large, as it may NiMnSb's.", "Nothing tests how far the two crystals would react in time, or whether this interface could be grown. Other faces, endings or oxygen contents can give very different values."], "substrate": {"formula": "Ni3Sn4", "space_group": "C2/m", "lattice_lengths_A": [12.135, 4.041, 5.201], "face": "(001)", "cells_in_the_ending": 1, "outer_planes_before_relaxing": "NiSn, Sn at 0.7 Å, Ni at 1.7 Å, Sn at 2.6 Å", "on_the_relaxed_bare_face": "each element's outermost atom lies at a depth of 0.0 Å for Sn and 0.1 Å for Ni", "bare_work_function_eV": 4.42}, "film": {"formula": "NiMnSb", "space_group": "F-43m", "lattice_lengths_A": [5.867, 5.867, 5.867], "face": "(110)", "cells_in_the_ending": 1, "outer_planes_before_relaxing": "NiMnSb, NiMnSb at 2.1 Å", "on_the_relaxed_bare_face": "each element's outermost atom lies at a depth of 0.0 Å for Sb, 0.1 Å for Mn and 0.2 Å for Ni", "note": "The lattice lengths are the unstrained crystal's, and the bare levels the strained film's.", "bare_work_function_eV": 4.53}, "fit": "2 cells of NiMnSb(110) on 2 of Ni₃Sn₄(001), with [1-10] along [010], in 49.0 Å² and 78 atoms; the film is strained by +3.4% and −2.6% in the plane and −0.5% along its normal", "values": {"work_of_separation_J_per_m2": 1.92, "shortest_distance_across_A": 2.45, "contact_potential_eV": 0.11}, "standard_errors": {}, "definitions": {"work_of_separation_J_per_m2": "The energy to part the interface into two relaxed slabs, with the film still strained.", "shortest_distance_across_A": "The shortest distance between an atom of the substrate and one of the film.", "contact_potential_eV": "The film's work function less the substrate's, on the bare faces that join."}, "search": ["the learned potential PET-MAD, with D3's dispersion, relaxed 32 placings, and has a work of separation of 2.41 J/m² for this one", "Ni₃Sn₄ ends, before relaxing and in one cell of its face, in NiSn, Sn at 0.7 Å, Ni at 1.7 Å, Sn at 2.6 Å", "NiMnSb ends, before relaxing and in one cell of its face, in NiMnSb, NiMnSb at 2.1 Å", "the potential has no spin, and was given Ti in place of Mn", "in the search, magnetic NiMnSb kept its bulk's structure throughout"], "other_endings": [], "bonding": "shortest distance across 2.45 Å (Mn–Ni, the film's atom first); contacts within 1.17 times their covalent radii and 0.7 Å of both atoms' shortest: Mn–Ni 4.1 per nm² at 2.45 Å, Ni–Ni 4.1 per nm² at 2.67 Å, Ni–Sn 4.1 per nm² at 2.72 Å, Mn–Sn 4.1 per nm² at 2.87 Å, Sb–Sn 8.2 per nm² at 2.95–3.24 Å", "magnetism": ["bulk NiMnSb is ferromagnetic, with 3.9 µB on Mn and 4.0 µB for each formula unit, which came lowest from 9 collinear starts in VASP's r²SCAN before it was relaxed, by 77 meV for each magnetic atom; longer and non-collinear orders weren't tried, and the real crystal's may differ", "in our DFT code's spheres, which differ from VASP's, its magnetic atoms nearest the interface have 3.8 µB on Mn, against 4.0 µB on Mn at the bare face; inside the slab they have 3.9 µB on Mn", "with spins started as in the bulk, the joined cell has 49.1 µB, and its parts 49.3"], "moments_of_the_structures_atoms_bohr_magnetons": [0.0, 0.0, -0.0, 0.0, 0.0, 0.0, -0.0, 0.01, 0.0, 0.0, 0.01, -0.0, -0.0, 0.01, -0.02, 0.0, -0.0, 0.01, -0.01, -0.01, 0.13, 0.0, 0.0, -0.0, 0.0, 0.0, 0.0, -0.0, 0.01, 0.0, 0.0, 0.01, -0.0, -0.0, 0.01, -0.02, 0.0, -0.0, 0.01, -0.01, -0.01, 0.13, 4.04, 0.09, -0.11, 3.86, 0.16, -0.05, 3.86, 0.21, -0.06, 3.86, 0.21, -0.06, 3.87, 0.2, -0.05, 3.81, 0.17, -0.06, 4.04, 0.09, -0.11, 3.86, 0.16, -0.05, 3.86, 0.21, -0.06, 3.86, 0.21, -0.06, 3.87, 0.2, -0.05, 3.81, 0.17, -0.06], "structure": {"cell_A": [[4.041, 0.0, 0.0], [0.0, 12.135, 0.0], [0.0, 0.0, 40.32]], "symbols": "Ni Sn Sn Ni Sn Sn Ni Ni Sn Sn Ni Sn Sn Ni Ni Sn Sn Ni Sn Sn Ni Ni Sn Sn Ni Sn Sn Ni Ni Sn Sn Ni Sn Sn Ni Ni Sn Sn Ni Sn Sn Ni Mn Ni Sb Mn Ni Sb Mn Ni Sb Mn Ni Sb Mn Ni Sb Mn Ni Sb Mn Ni Sb Mn Ni Sb Mn Ni Sb Mn Ni Sb Mn Ni Sb Mn Ni Sb", "substrate_atoms": 42, "positions_from_the_learned_potential_A": [[4.04, 0.56, 7.43], [2.02, 2.15, 7.34], [4.04, 5.04, 7.8], [4.04, 2.74, 8.85], [0.0, 0.36, 9.88], [2.02, 3.19, 10.4], [0.0, 4.87, 10.57], [2.02, 5.28, 12.2], [2.02, 0.92, 12.32], [0.0, 3.71, 12.95], [0.0, 1.36, 13.89], [2.02, 5.09, 14.83], [2.02, 1.81, 15.46], [0.0, 3.52, 15.58], [2.01, 3.92, 17.21], [4.0, 5.6, 17.33], [0.02, 2.37, 17.94], [0.08, 0.01, 18.89], [2.06, 3.78, 19.97], [2.12, 0.58, 20.34], [0.12, 2.21, 20.55], [2.02, 6.63, 7.43], [4.04, 8.22, 7.34], [2.02, 11.11, 7.8], [2.02, 8.8, 8.85], [2.02, 6.43, 9.88], [4.04, 9.26, 10.4], [2.02, 10.94, 10.57], [4.04, 11.34, 12.2], [0.0, 6.98, 12.32], [2.02, 9.78, 12.95], [2.02, 7.43, 13.89], [0.0, 11.15, 14.83], [4.04, 7.88, 15.46], [2.02, 9.58, 15.58], [0.01, 9.98, 17.21], [2.06, 11.67, 17.33], [2.0, 8.44, 17.94], [1.94, 6.08, 18.89], [4.0, 9.85, 19.96], [3.95, 6.65, 20.34], [1.9, 8.27, 20.54], [1.01, 5.09, 32.98], [3.03, 6.61, 32.98], [1.01, 8.13, 32.98], [3.03, 2.06, 30.91], [1.01, 3.58, 30.91], [3.03, 5.09, 30.91], [1.01, 5.09, 28.85], [3.03, 6.61, 28.85], [1.01, 2.06, 28.85], [3.03, 2.06, 26.78], [1.01, 3.58, 26.78], [3.03, 5.09, 26.78], [1.01, 5.09, 24.72], [3.03, 6.61, 24.72], [1.01, 2.06, 24.72], [3.03, 8.13, 22.65], [1.01, 3.58, 22.65], [3.03, 5.09, 22.65], [1.01, 11.16, 32.98], [3.03, 0.54, 32.98], [1.01, 2.06, 32.98], [3.03, 8.13, 30.91], [1.01, 9.64, 30.91], [3.03, 11.16, 30.91], [1.01, 11.16, 28.85], [3.03, 0.54, 28.85], [1.01, 8.13, 28.85], [3.03, 8.13, 26.78], [1.01, 9.64, 26.78], [3.03, 11.16, 26.78], [1.01, 11.16, 24.72], [3.03, 0.54, 24.72], [1.01, 8.13, 24.72], [3.03, 2.06, 22.65], [1.01, 9.64, 22.65], [3.03, 11.16, 22.65]], "relaxed_positions_A": [[4.04, 0.56, 7.43], [2.02, 2.15, 7.34], [4.04, 5.04, 7.8], [4.04, 2.74, 8.85], [0.0, 0.36, 9.88], [2.02, 3.19, 10.4], [0.0, 4.87, 10.57], [2.02, 5.28, 12.2], [2.02, 0.92, 12.32], [0.0, 3.71, 12.95], [0.0, 1.36, 13.89], [2.02, 5.09, 14.83], [2.02, 1.81, 15.46], [0.0, 3.52, 15.58], [2.01, 3.93, 17.22], [4.01, 5.6, 17.33], [0.01, 2.38, 17.94], [0.05, -0.01, 18.88], [2.05, 3.77, 20.0], [2.09, 0.52, 20.39], [0.11, 2.15, 20.45], [2.02, 6.63, 7.43], [4.04, 8.22, 7.34], [2.02, 11.11, 7.8], [2.02, 8.8, 8.85], [2.02, 6.43, 9.88], [4.04, 9.26, 10.4], [2.02, 10.94, 10.57], [4.04, 11.34, 12.2], [0.0, 6.98, 12.32], [2.02, 9.78, 12.95], [2.02, 7.43, 13.89], [0.0, 11.15, 14.83], [4.04, 7.88, 15.46], [2.02, 9.58, 15.58], [0.01, 10.0, 17.22], [2.05, 11.67, 17.33], [2.01, 8.44, 17.94], [1.97, 6.06, 18.88], [4.02, 9.84, 20.0], [3.97, 6.59, 20.39], [1.91, 8.22, 20.45], [1.01, 5.11, 32.98], [3.03, 6.62, 32.98], [1.01, 8.14, 32.98], [3.03, 2.07, 30.92], [1.01, 3.59, 30.92], [3.03, 5.11, 30.92], [1.01, 5.11, 28.85], [3.03, 6.62, 28.85], [1.01, 2.07, 28.85], [3.04, 2.07, 26.78], [1.02, 3.58, 26.78], [3.04, 5.12, 26.79], [1.03, 5.08, 24.72], [3.03, 6.64, 24.75], [1.02, 2.1, 24.69], [3.03, 8.13, 22.63], [1.06, 3.55, 22.52], [3.1, 5.08, 22.77], [1.01, 11.17, 32.98], [3.03, 0.55, 32.98], [1.01, 2.07, 32.98], [3.03, 8.14, 30.92], [1.01, 9.66, 30.92], [3.03, 11.17, 30.92], [1.01, 11.17, 28.85], [3.03, 0.55, 28.85], [1.01, 8.14, 28.85], [3.03, 8.13, 26.78], [1.01, 9.65, 26.78], [3.03, 11.19, 26.79], [1.0, 11.15, 24.72], [3.03, 0.57, 24.75], [1.01, 8.16, 24.68], [3.03, 2.06, 22.63], [0.97, 9.61, 22.52], [2.97, 11.14, 22.77]], "largest_force_eV_per_A": 0.059}, "run_times": ["structure search with the learned potential PET-MAD and D3 (78 atoms): 137 s on 16 vCPUs (AMD EPYC).", "r²SCAN+rVV10 relaxation of a slab in our DFT code, 3 runs (36 to 78 atoms): 60 to 342 s each on 16 vCPUs (AMD EPYC, Intel Xeon).", "r²SCAN+rVV10 single point of a slab in our DFT code (78 atoms): 407 s on 60 vCPUs (Intel Xeon).", "r²SCAN+rVV10 single point of a slab in our DFT code, 2 runs (36 to 42 atoms): 80 to 119 s each on 16 vCPUs (AMD EPYC)."]}